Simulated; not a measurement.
{"formula": "CaCN2", "space_group": "R-3m", "property": "point defect", "of": {"defect": "Y on Ca's site"}, "method": {"name": "r²SCAN supercell at one k-point, searched from several starting structures in PBEsol, corrected for its size, and set against HSE06's band edges", "program": "VASP 6.6.1, with our DFT code for the band edges and the permittivity, and pydefect 0.10.1 for the correction", "known_error": "Twenty donors' levels were 0.15 eV from measured ones on average, but the seven deeper than 0.1 eV were 0.4 off and the worst 1.4; formation energies were 0.5 eV off for Schottky and Frenkel pairs, nearly all in halides, and a like calculation of neutral oxygen vacancies was 0.8 eV off."}, "notes": ["Charges from +1 to −1 were calculated, in a supercell of 64 atoms whose images lie 9.8 Å apart. There, at one mean-value k-point, away from Γ, VASP relaxed nine defect structures with PBEsol, and then, with r²SCAN, the best at each charge that the defect held. A relaxation stops, often at its first step in the second functional, once it is predicted to gain under 4 meV more in the first or 8 meV in the second, and that gain is counted. One that runs out of steps may have up to 50 meV left. The size correction (after Kumagai and Oba) uses a static permittivity of 6.1 to 10.3 by axis.", "This Y has its usual valence at a charge of +1, so at −1 the last electrons may be trapped on the host's atoms beside it. Only the nearest neighbours are listed, so longer bonds may be left out. Where Y has a partly filled d shell, its levels are less sure, since r²SCAN misplaces such a shell. HSE06 often makes so wide a gap too narrow, by a few tenths of an eV or, in the widest, by over 2 eV, so levels may lie further from one edge or both than is given, and one just inside the true gap may be missed. The edges' error also passes into the formation energies of charged states, and of those with a shallow or localised carrier.", "The remaining notes are on the crystal's structure and ground state.", "The gap in r²SCAN is typically 20 to 30% too narrow, by our tests."], "caution": "Some of these results are doubtful; see the notes after them.", "structure": {"cell": {"a": 3.683, "c": 14.795}, "sites": [["Ca", "3a", 0, 0, 0], ["C", "3b", 0, 0, 0.5], ["N", "6c", 0, 0, 0.417]], "relaxed_in": "r²SCAN", "starting_structure": "a measured one from the Crystallography Open Database"}, "values": {"host_band_gap_eV": 4.82, "stable_charges": [1, -1], "further_charges_may_be_stable": true, "transition_levels": [{"charges": "+1/-1", "above_valence_band_eV": 4.0, "below_conduction_band_eV": 0.82}], "formation_energy_with_fermi_level_at_valence_band_top_eV": {"+1": -2.08, "-1": 5.91}, "formation_energy_with_fermi_level_in_mid_gap_eV": 0.32, "growth_for_these_energies": {"favours_the_defect": "most", "chemical_potentials_from_elements_at_0_K_eV": {"Y": -2.89, "Ca": -2.04}, "in_equilibrium_with": ["elemental C", "N₂ gas at 1000 K and 1 bar", "solid YN from the Materials Project"]}}, "ground_state": {"method": "r²SCAN", "program": "our DFT code", "energy_above_hull_meV_per_atom": 0, "magnetic_order": "none"}, "notes_on_the_results": {"notes": ["Aligned by the mean electrostatic potential, HSE06's valence-band top lies 0.49 eV below r²SCAN's, and its conduction-band bottom 0.34 eV above r²SCAN's, whose gap is 3.99 eV with the supercell's settings. Unless it is said below, a deep level stays put while those edges move, so its depth changes by that edge's shift.", "The level (+1/−1) is where those two charges cross, but the charge 0 may be stable between them, since the search for a trapped electron found only one that has at most a quarter of its orbital on any one atom, and whose depth this method can't give. Such a carrier can still be a small polaron that one atom shares with its neighbours. By r²SCAN or r²SCAN+rVV10, with the self-interaction taken out, most that we examined had over two thirds of their orbital on seven atoms. The charge of −1 may not be stable at all, since the state at a charge of 0 may lie lower.", "At a charge of +1, it has 6 N at 2.36 Å, where Ca had 6 N at 2.46 Å. At a charge of −1, it has 6 N at 2.28 to 2.68 Å and 1 C at 2.43 Å, where Ca had 6 N at 2.46 Å, and lies 0.4 Å off the site.", "These further numbers aren't settled. A state at a charge of 0 isn't counted, since a carrier might trap itself more deeply. If it is counted, then by r²SCAN's own states, at +1, 0 and −1, the metastable (+1/0) lies 0.67 eV below the conduction-band bottom. At a charge of 0 the search for a trapped electron found one that is bound by 1.34 eV, but only 24% of it lies on its leading atom. The distortion that traps the electron costs 2.20 eV, so that its light would peak at 1.28 eV.", "N₂ is taken as no richer than at 1000 K and 1 bar, and all else is at 0 K. With the Fermi level less than 2.08 eV above the valence-band top its energy is below zero, so it would form until it had pushed the Fermi level back."]}, "run_times": {"this_property": ["Our DFT code, r²SCAN single point (4 atoms, 196 k-points): 3 s on 4 vCPUs (AMD EPYC).", "Our DFT code, HSE06 single point with band energies (4 atoms, 108 k-points, bands at 3 k-points): 8 s on 16 vCPUs (AMD EPYC).", "Our DFT code, r²SCAN single point with band energies (4 atoms, 320 k-points, bands at 4 k-points): 5 s on 4 vCPUs (AMD EPYC).", "Our DFT code, r²SCAN DFPT Γ-point phonons, permittivity and Born charges with their ground state (4 atoms, 196 k-points, further k-points of its own for the field's response): 13 s on 4 vCPUs (AMD EPYC).", "pydefect, finite-size charge corrections, 13 runs: 2 to 5 s each on 4 vCPUs, summing to 40 s.", "Its runs, timed or not, include those on the perfect crystal, and any on an element, but not those behind its hull of competing phases."]}}